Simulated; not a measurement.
{"material": "amorphous SiO₂/largely crystalline HfO₂ with an oxide layer of 75% La and 25% Ac", "family": "dipole layers between amorphous silica and largely crystalline hafnia", "design": {"dopant": "Ac", "codopant": "La", "share": 75}, "added_cations_1e14_per_cm2": {"Ac": 1.81, "La": 5.44}, "method": "Learned potentials made this structure. NEP89 quenched the two films, and PET-MAD relaxed them, and then, with every mass set to 25 u, melted the middle of the stack at 5000 K, held it at 3200 K for 4.5 ps, cooled it to 1400 K in 9 ps and then to 100 K, and relaxed it. r²SCAN at 500 eV (PAW, Γ point, dipole correction) then relaxed it for up to 12 steps, towards 0.12 eV/Å. Atoms tagged 0 stayed where the potentials put them, and those tagged 2 moved as one body. The undoped stacks' and crystalline oxides' values were calculated beforehand in the DFT code, with the same PAW files. A threshold shift is the vacuum step of a blank, which is the same stack with a layer of HfO₂, less this stack's.", "check_against_measurements": "This method missed its check: for six elements, differences between mean shifts were 0.32 V off, where 0.25 was allowed and predicting no change gives 0.44. That supports a large change's direction, and not its size. The other quantities are unchecked. No measured shift was compared for Ac.", "limits": "There is no silicon channel, gate metal or fixed charge, and the layer was put at the interface by hand. The potentials have no explicit long-range electrostatics. PET-MAD's energies favour large dipoles more than r²SCAN's do, so it probably exaggerates differences between layers. The slab's free faces can set its gap. The melt's height is fixed by an assumed volume for each oxide, which the added thickness mostly repeats.", "note": "This is one small glass. Its step scatters from glass to glass by 0.6 to 1.2 V, depending on the layer, so only the mean of many is a prediction. A state's shares are as the DFT code divides it among the atoms, and another division would give other shares.", "zero_of_the_shifts": "The blank only adds HfO₂ to HfO₂, which should shift nothing, yet its vacuum step lies 0.26 ± 0.05 V from that of the stack with no layer, for an unknown cause. So the zero of these shifts is unsure by about that much, and those from the blank were mostly more negative than the measured ones.", "threshold_shift_of_all_cells_V": {"mean": -0.598, "standard_error": 0.068, "cells": 128, "mean_from_the_stack_with_no_layer": -0.333}, "r2SCAN": {"vacuum_step_hafnia_less_silica_eV": -1.623, "slab_gap_eV": 3.377, "highest_filled_state_shares": {"O": 0.93, "Si": 0.05, "Hf": 0.0, "La": 0.0, "Ac": 0.02}, "lowest_empty_state_shares": {"O": 0.23, "Si": 0.0, "Hf": 0.13, "La": 0.63, "Ac": 0.0}, "threshold_shift_V": 0.271, "largest_force_left_eV_per_angstrom": 0.111, "dopants": {"Ac": {"effective_coordination_number": 6.4, "oxygen_bond_angstrom": 2.565, "share_of_its_oxygens_on_Si": 0.5, "share_of_its_oxygens_on_Hf": 0.5}, "La": {"effective_coordination_number": 5.01, "oxygen_bond_angstrom": 2.415, "share_of_its_oxygens_on_Si": 0.24, "share_of_its_oxygens_on_Hf": 0.76}}, "Si_O_Si_bridges": 43, "oxygens_on_one_Si": 10, "O_O_bonds": 0}, "structure_from_the_learned_potentials": {"cell_angstrom": [10.5, 10.5, 29.0], "elements": "O O O O Si O O Si O Si O Si O O O O O Si Si O O Si Si Si O Si O O O Si O O O Si Si O O O Si O Si O O Si O Si O O Si O O O O O Si O O O O O O Si O Si Si O O O Si O O Si O O Hf O O O O O Hf O Hf Hf O O O Hf Hf O Hf Hf O O Hf Hf O O O O O O O O O Hf O O Hf Hf O O O O O O O Hf O O O Hf Hf Hf O Hf Hf O O O Hf O O O Hf O O O Hf O Hf O Hf O La Ac O O O La O O La La La O Ac O O La O O O O", "tags": "11101010110011101010101001111111010100000111000000000001100111001111000111221212221211212222211111112212122121221211212111211122221221122111212211111111111111111111", "positions_angstrom": [[4.976, 6.287, 12.998], [7.827, 8.385, 9.49], [0.641, 2.46, 13.49], [5.884, 2.443, 5.383], [1.911, 3.454, 13.205], [0.564, 1.267, 5.298], [5.204, 1.217, 12.424], [8.22, 1.629, 8.183], [8.619, 5.946, 9.362], [5.311, 7.364, 11.822], [4.979, 0.571, 7.148], [3.121, 4.092, 7.566], [7.27, 10.142, 11.456], [0.552, 9.8, 9.488], [9.406, 8.696, 11.589], [8.508, 2.124, 5.143], [9.751, 0.983, 11.546], [9.2, 8.319, 5.76], [1.372, 8.493, 8.927], [8.0, 7.351, 5.154], [5.721, 0.88, 9.811], [5.835, 0.018, 8.401], [7.842, 8.697, 11.075], [1.862, 1.843, 8.66], [3.276, 1.653, 5.514], [4.324, 7.87, 8.954], [8.378, 2.004, 9.657], [3.186, 4.663, 9.12], [9.483, 3.762, 11.111], [0.033, 7.464, 11.448], [7.299, 4.98, 11.6], [0.692, 7.383, 9.945], [7.012, 6.582, 7.431], [8.672, 5.225, 10.869], [3.934, 6.487, 6.053], [2.927, 8.585, 9.36], [9.583, 1.3, 7.38], [5.411, 6.386, 5.358], [4.66, 1.943, 6.333], [0.157, 7.94, 5.111], [6.974, 6.236, 5.83], [1.573, 0.094, 11.838], [3.119, 2.072, 9.665], [8.852, 2.301, 11.119], [1.915, 0.639, 7.568], [9.534, 1.0, 5.776], [1.792, 3.168, 7.698], [2.84, 7.321, 5.193], [8.152, 7.243, 8.391], [7.395, 0.229, 7.995], [2.162, 9.77, 5.308], [4.149, 7.168, 7.494], [7.429, 4.682, 5.512], [3.195, 5.057, 6.278], [1.643, 8.293, 5.69], [4.658, 8.735, 12.358], [4.847, 7.045, 10.264], [9.048, 9.944, 5.509], [7.467, 2.858, 7.425], [9.722, 6.121, 11.73], [4.871, 3.664, 10.914], [6.322, 0.953, 11.326], [4.41, 3.12, 7.422], [1.981, 0.748, 5.923], [3.421, 3.553, 10.352], [0.655, 1.772, 9.709], [5.422, 9.014, 8.668], [2.359, 3.675, 11.661], [7.337, 3.072, 5.817], [9.196, 7.953, 7.363], [1.437, 8.235, 7.287], [0.571, 0.452, 10.637], [9.194, 0.381, 15.657], [0.602, 8.34, 20.268], [2.25, 0.566, 23.461], [0.497, 6.965, 23.885], [7.601, 2.936, 20.236], [2.253, 9.813, 21.877], [9.858, 6.092, 14.996], [5.751, 9.82, 21.873], [9.249, 0.568, 23.459], [5.75, 7.293, 22.074], [8.894, 6.853, 16.569], [5.75, 0.57, 23.458], [7.422, 8.45, 20.186], [5.543, 9.17, 17.753], [5.75, 2.043, 22.068], [5.893, 2.553, 19.244], [7.501, 8.407, 22.357], [7.501, 4.525, 23.83], [5.75, 5.82, 23.462], [0.502, 3.153, 22.359], [4.001, 4.524, 23.834], [0.8, 4.142, 16.698], [2.798, 4.211, 15.898], [9.249, 8.4, 19.406], [1.9, 9.178, 17.774], [4.792, 4.755, 15.744], [0.039, 8.352, 15.674], [3.15, 2.974, 14.212], [0.5, 4.523, 23.83], [9.251, 7.288, 22.064], [9.454, 2.597, 18.073], [7.503, 6.967, 23.884], [8.692, 8.737, 17.467], [7.501, 3.157, 22.356], [2.25, 7.286, 22.071], [3.064, 2.761, 17.407], [3.999, 8.405, 22.361], [9.132, 1.621, 19.676], [7.5, 9.775, 23.832], [0.499, 9.772, 23.828], [0.37, 3.026, 20.094], [2.25, 2.036, 22.07], [7.289, 0.638, 19.151], [3.964, 8.542, 20.145], [3.998, 6.966, 23.889], [10.364, 4.471, 18.392], [9.251, 2.039, 22.07], [1.998, 4.808, 18.976], [5.655, 4.622, 18.605], [2.346, 2.783, 19.32], [4.0, 3.156, 22.359], [1.272, 7.038, 14.623], [4.065, 3.289, 20.217], [2.154, 9.46, 19.727], [2.25, 5.816, 23.463], [5.75, 4.571, 21.875], [4.0, 1.716, 23.885], [4.002, 9.774, 23.834], [6.588, 4.448, 16.655], [7.499, 1.717, 23.883], [9.248, 9.816, 21.874], [5.038, 10.31, 15.329], [5.785, 9.706, 19.606], [9.251, 4.565, 21.873], [0.5, 1.714, 23.888], [1.998, 0.852, 19.263], [0.104, 9.943, 16.897], [2.642, 6.228, 15.965], [9.25, 5.819, 23.457], [4.697, 0.873, 19.217], [0.501, 8.402, 22.356], [2.252, 4.565, 21.878], [0.037, 0.046, 13.736], [4.736, 7.407, 15.247], [0.982, 7.727, 12.72], [6.941, 7.618, 11.847], [7.365, 3.662, 14.972], [4.056, 5.641, 19.824], [1.389, 0.428, 15.708], [9.771, 6.583, 18.51], [9.67, 3.814, 14.972], [3.465, 0.386, 16.922], [7.04, 0.259, 16.583], [2.702, 8.488, 14.607], [5.76, 3.912, 12.995], [9.956, 10.335, 18.934], [1.556, 4.852, 14.039], [3.585, 10.388, 13.254], [6.956, 6.564, 16.183], [7.43, 2.121, 11.904], [8.661, 4.839, 17.125], [6.302, 2.447, 17.296]]}, "structure_after_r2SCAN": {"cell_angstrom": [10.5, 10.5, 29.0], "elements": "O O O O Si O O Si O Si O Si O O O O O Si Si O O Si Si Si O Si O O O Si O O O Si Si O O O Si O Si O O Si O Si O O Si O O O O O Si O O O O O O Si O Si Si O O O Si O O Si O O Hf O O O O O Hf O Hf Hf O O O Hf Hf O Hf Hf O O Hf Hf O O O O O O O O O Hf O O Hf Hf O O O O O O O Hf O O O Hf Hf Hf O Hf Hf O O O Hf O O O Hf O O O Hf O Hf O Hf O La Ac O O O La O O La La La O Ac O O La O O O O", "tags": "11101010110011101010101001111111010100000111000000000001100111001111000111221212221211212222211111112212122121221211212111211122221221122111212211111111111111111111", "positions_angstrom": [[4.945, 6.265, 12.893], [7.808, 8.398, 9.465], [0.62, 2.542, 13.29], [5.884, 2.443, 5.383], [1.926, 3.49, 13.091], [0.564, 1.267, 5.298], [5.237, 1.272, 12.372], [8.22, 1.629, 8.183], [8.65, 5.96, 9.337], [5.33, 7.341, 11.754], [4.979, 0.571, 7.148], [3.121, 4.092, 7.566], [7.278, 10.148, 11.451], [0.491, 9.786, 9.402], [9.409, 8.685, 11.544], [8.508, 2.124, 5.143], [9.718, 0.958, 11.456], [9.2, 8.319, 5.76], [1.362, 8.49, 8.902], [8.0, 7.351, 5.154], [5.727, 0.875, 9.804], [5.835, 0.018, 8.401], [7.837, 8.703, 11.046], [1.862, 1.843, 8.66], [3.276, 1.653, 5.514], [4.31, 7.88, 8.939], [8.317, 2.031, 9.654], [3.201, 4.676, 9.096], [9.537, 3.768, 11.016], [0.035, 7.454, 11.376], [7.339, 4.972, 11.573], [0.673, 7.362, 9.874], [7.012, 6.582, 7.431], [8.693, 5.221, 10.832], [3.934, 6.487, 6.053], [2.913, 8.593, 9.361], [9.583, 1.3, 7.38], [5.411, 6.386, 5.358], [4.66, 1.943, 6.333], [0.157, 7.94, 5.111], [6.974, 6.236, 5.83], [1.549, 0.085, 11.69], [3.115, 2.054, 9.657], [8.867, 2.326, 11.091], [1.915, 0.639, 7.568], [9.534, 1.0, 5.776], [1.792, 3.168, 7.698], [2.84, 7.321, 5.193], [8.152, 7.243, 8.391], [7.395, 0.229, 7.995], [2.162, 9.77, 5.308], [4.149, 7.168, 7.494], [7.429, 4.682, 5.512], [3.195, 5.057, 6.278], [1.643, 8.293, 5.69], [4.702, 8.714, 12.323], [4.858, 7.031, 10.211], [9.048, 9.944, 5.509], [7.467, 2.858, 7.425], [9.748, 6.11, 11.7], [4.993, 3.594, 10.732], [6.368, 0.987, 11.297], [4.41, 3.12, 7.422], [1.981, 0.748, 5.923], [3.503, 3.549, 10.285], [0.616, 1.781, 9.652], [5.403, 9.023, 8.661], [2.473, 3.734, 11.589], [7.337, 3.072, 5.817], [9.196, 7.953, 7.363], [1.437, 8.235, 7.287], [0.51, 0.44, 10.534], [9.122, 0.47, 15.365], [0.574, 8.518, 19.958], [2.206, 0.707, 23.128], [0.454, 7.106, 23.552], [7.537, 3.068, 19.914], [2.21, 9.954, 21.543], [9.937, 6.135, 14.861], [5.707, 9.961, 21.54], [9.206, 0.708, 23.126], [5.707, 7.434, 21.741], [8.876, 6.943, 16.324], [5.706, 0.711, 23.124], [7.369, 8.558, 19.88], [5.514, 9.234, 17.415], [5.706, 2.184, 21.734], [5.808, 2.626, 18.956], [7.458, 8.548, 22.024], [7.457, 4.666, 23.497], [5.706, 5.96, 23.128], [0.458, 3.294, 22.026], [3.958, 4.665, 23.5], [0.818, 4.178, 16.529], [2.825, 4.34, 15.699], [9.203, 8.5, 19.129], [1.803, 9.259, 17.497], [4.805, 4.845, 15.515], [-0.034, 8.5, 15.391], [3.132, 2.953, 14.11], [0.457, 4.664, 23.497], [9.207, 7.429, 21.731], [9.397, 2.684, 17.746], [7.46, 7.108, 23.55], [8.658, 8.83, 17.207], [7.458, 3.298, 22.023], [2.207, 7.426, 21.737], [3.117, 2.882, 17.174], [3.956, 8.546, 22.027], [9.058, 1.753, 19.359], [7.457, 9.916, 23.498], [0.455, 9.913, 23.494], [0.299, 3.16, 19.782], [2.207, 2.177, 21.736], [7.193, 0.774, 18.851], [3.929, 8.625, 19.816], [3.955, 7.106, 23.556], [10.319, 4.588, 18.155], [9.208, 2.18, 21.736], [1.97, 4.939, 18.722], [5.633, 4.72, 18.352], [2.302, 2.902, 19.004], [3.956, 3.297, 22.025], [1.287, 7.144, 14.508], [4.011, 3.371, 19.914], [2.135, 9.606, 19.404], [2.206, 5.957, 23.129], [5.706, 4.712, 21.542], [3.956, 1.857, 23.552], [3.958, 9.915, 23.501], [6.584, 4.553, 16.433], [7.456, 1.858, 23.549], [9.204, 9.957, 21.54], [4.997, 10.462, 15.061], [5.744, 9.793, 19.247], [9.208, 4.706, 21.539], [0.457, 1.855, 23.555], [1.879, 0.983, 18.907], [0.022, 10.071, 16.681], [2.65, 6.355, 15.819], [9.206, 5.96, 23.123], [4.593, 0.925, 18.92], [0.458, 8.543, 22.023], [2.209, 4.706, 21.544], [0.031, -0.066, 13.576], [4.758, 7.592, 15.047], [1.033, 7.76, 12.588], [6.958, 7.609, 11.815], [7.397, 3.65, 14.839], [4.002, 5.789, 19.511], [1.286, 0.59, 15.522], [9.769, 6.701, 18.27], [9.685, 3.799, 14.814], [3.379, 0.508, 16.58], [6.984, 0.447, 16.239], [2.625, 8.696, 14.487], [5.698, 3.891, 12.922], [9.849, 10.463, 18.665], [1.623, 4.906, 13.911], [3.558, 10.44, 12.997], [6.965, 6.629, 15.899], [7.479, 2.126, 11.919], [8.624, 4.957, 16.947], [6.187, 2.541, 17.022]]}, "run_times": ["melt and quench of 2 cells with the learned potential PET-MAD, 64 runs (164 atoms): 1,995 to 6,386 s each on 4 vCPUs (AMD EPYC, Intel Xeon).", "r²SCAN relaxation, 128 runs (164 atoms): 280 to 3,078 s each on 16 vCPUs (AMD EPYC, Intel Xeon).", "HSE06 single point, 4 runs (164 atoms): 790 to 1,304 s each on 16 vCPUs (AMD EPYC, Intel Xeon)."]}